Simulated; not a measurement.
{"formula": "FeZr6Cl15", "space_group": "Im-3m", "property": "Bader charges", "method": {"name": "r²SCAN+rVV10, with Bader's analysis of the density", "program": "our DFT code", "known_error": "In our tests on over 100 crystals, our DFT code's and VASP's mean charges of an element differed by 0.01 e in the median, and by about 0.3 e at most, in perchlorates, where our DFT code's match a calculation with all the electrons."}, "notes": ["Sites are numbered by element in the order of the structure's list, and are given only where an element's atoms differ by 0.05 e or more.", "A range is over the atoms of one site, which the magnetic order or its distortion makes unlike.", "A Bader charge is not an oxidation state: in a salt it's usually smaller, and in an alloy it also counts how the atoms share the space.", "Our own script averages the atoms' charges, and gives any maximum of the density on a bond between two like atoms of a non-metal or metalloid to those atoms.", "The remaining notes are on the crystal's structure and ground state.", "r²SCAN+rVV10 can choose the wrong magnetic order, or give one to a crystal that really has none.", "r²SCAN puts the magnetic metals Cr, Fe and Co too low in energy beside many of their compounds, so this crystal's energy above the hull may be too high."], "caution": "The crystal's structure or ground state is in some doubt; see the notes after the results.", "structure": {"cell": {"a": 10.178}, "sites": [["Fe", "2a", 0, 0, 0], ["Zr", "12e", 0.24, 0, 0], ["Cl", "6b", 0, 0.5, 0.5], ["Cl", "24h", 0, 0.2497, 0.2497]], "relaxed_in": "r²SCAN+rVV10", "starting_structure": "a calculated one from the Materials Project"}, "values": {"mean_charges_e": {"Fe": -2.05, "Zr": 2.02, "Cl": -0.67}, "charges_of_unlike_sites_e": {"Zr": {"from": 1.95, "to": 2.06}, "Cl1": -0.71, "Cl2": -0.66}, "mean_basin_volumes_Å3": {"Fe": 20.6, "Zr": 13.0, "Cl": 28.5}}, "ground_state": {"method": "r²SCAN+rVV10", "program": "our DFT code", "energy_above_hull_meV_per_atom": 16, "magnetic_order": "ferromagnetic", "kind_of_order_is_decided_in_this_method": false}, "notes_on_the_results": {"notes": ["The remaining notes are on the crystal's structure and ground state.", "The magnetic order is undecided, since the lowest states are too close to rank with confidence.", "A distortion to a lower symmetry strains the crystal by up to 1.5% and shifts atoms by up to 0.04 Å, which is averaged out in the structure that is given.", "In r²SCAN+rVV10, a gap as narrow as this crystal's is often half the real one, or less."]}, "run_times": {"this_property": ["Our DFT code, r²SCAN+rVV10 single point with Bader charges (22 atoms, 192 k-points, spin-polarised): 78 s on 16 vCPUs (AMD EPYC)."]}}